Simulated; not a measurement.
{"formula": "Hf2ON2", "space_group": "C2", "property": "band gap", "method": {"name": "HSE06, without phonons or spin–orbit coupling, but for the values that name the coupling", "program": "dft", "known_error": "In our tests on 150 semiconductors to which it gave 1 to 4 eV, HSE06 missed the measured gap by 0.3 eV on average, and was up to about 1 eV too narrow in ionic ones."}, "notes": ["HSE06's band edges were sought on its k-mesh, at points where the ground state's bands lie at or near their edges, and where its own levels pointed to a narrower gap. So a place that symmetry doesn't fix is usually taken from those bands, and is only rough.", "The change that spin–orbit coupling makes to the gap is from HSE06 made self-consistent with it.", "Coordinates of k are in the reciprocal axes of the conventional cell."], "structure": {"cell": {"a": 9.511, "b": 5.415, "c": 10.282, "beta": 108.56}, "sites": [["Hf", "4c", 0.0569, 0, 0.1608], ["Hf", "4c", 0.0607, 0.4874, 0.6601], ["Hf", "4c", 0.2016, 0.9967, 0.5899], ["Hf", "4c", 0.2098, 0.4951, 0.0881], ["O", "2a", 0, 0.312, 0], ["O", "2b", 0, 0.822, 0.5], ["O", "4c", 0.0966, 0.663, 0.2587], ["N", "4c", 0.104, 0.1569, 0.7569], ["N", "4c", 0.1474, 0.8549, 0.0029], ["N", "4c", 0.1508, 0.3632, 0.5048], ["N", "4c", 0.2471, 0.2122, 0.2508]], "relaxed_in": "r²SCAN", "starting_structure": "a calculated one from the Materials Project"}, "values": {"band_gap_eV": 3.55, "gap_type": "direct", "valence_top_at": "near k = (0, 0.57, 0)", "conduction_bottom_at": "near k = (0, 0.57, 0)", "least_direct_gap_eV": 3.55, "band_gap_with_spin_orbit_eV": 3.51, "least_direct_gap_with_spin_orbit_eV": 3.51}, "ground_state": {"method": "r²SCAN", "program": "dft", "energy_above_hull_meV_per_atom": 76, "band_gap_eV": 2.79, "band_gap_with_spin_orbit_eV": 2.75, "magnetic_order": "none"}, "notes_on_the_results": {"notes": ["The remaining notes are on the crystal's structure and ground state.", "The crystal lies 76 meV per atom above another structure of this formula, one from the Materials Project in space group P1."]}, "run_times": {"this_property": ["HSE06 single point with band energies, 2 runs (20 atoms): 39 s (15 k-points, bands at 1 k-point) and 1.8 min (50 k-points, bands at 6 k-points) on 16 vCPUs (Intel Xeon).", "HSE06+SOC single point with band energies (20 atoms, 15 k-points, bands at 1 k-point): 3.0 min on 32 vCPUs (Intel Xeon).", "Together these used 2.3 vCPU-hours."]}}